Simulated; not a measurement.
{"formula": "MgScGaS4", "space_group": "Pnma", "property": "orbital make-up of the electronic states", "method": {"name": "r²SCAN, with Löwdin's projections of the states", "program": "our DFT code", "known_error": "In our tests on 61 crystals, our DFT code and VASP agreed within 0.05 eV on a centre and 1 point on a share nine times in ten, but another choice of orbitals often changes a share by 10 to 60% of itself, and typically moves a centre by 0.1 eV, or by 0.3 for an early metal's d and 0.7 for a metal's p."}, "notes": ["Our DFT code projects the states on free atoms' orbitals, made orthogonal by Löwdin's method, and our own script averages over energy, so counts and shares are approximate.", "A shell's centre is the mean energy of the middle 80% of its filled states, over all its element's atoms, and its marks are the means around their 10% and 90% points. Its count includes its share of the bonds, so a formally empty shell has one too.", "Energies are from the valence-band top, and states are counted down to −17 eV. A shell may have gaps between its marks, so its centre is a mean and needn't be a level. Weight in a distant band can pull a mark far out, and the centre too.", "The shares of the highest filled and the lowest empty state are means over any states that are degenerate with them. Those within 0.3 eV can differ, since a flatter band nearby can outweigh that state.", "The rest of the states lies in shells that aren't named, such as most elements' outer s, or in no orbital, as between the atoms. Most metals' empty p shells aren't projected on, so their neighbours' counts and shares take in part of that weight.", "The d shell of Sc is wide enough to take in part of the neighbours' states, so its weight in the filled states can be too high.", "The remaining notes are on the crystal's structure and ground state.", "The gap in r²SCAN is typically 20 to 30% too narrow, by our tests."], "values": {"filled_shells": {"Sc 3d": {"electrons_per_atom": 1.5, "centre_eV": null, "lower_mark_eV": null, "upper_mark_eV": -1.1}, "Ga 4s": {"electrons_per_atom": 0.9, "centre_eV": -7.7, "lower_mark_eV": -12.9, "upper_mark_eV": -4.6}, "Ga 4p": {"electrons_per_atom": 1.7, "centre_eV": null, "lower_mark_eV": null, "upper_mark_eV": -1.9}, "S 3p": {"electrons_per_atom": 4.9, "centre_eV": -2.05, "lower_mark_eV": -4.3, "upper_mark_eV": -0.6}}, "shares_within_0.3_eV_of_the_valence_band_top_percent": {"S 3p": 96, "Sc 3d": 1, "the rest": 2}, "shares_within_0.3_eV_of_the_conduction_band_bottom_percent": {"Sc 3d": 73, "S 3p": 9, "Ga 4s": 6, "Ga 4p": 2, "the rest": 10}, "shares_of_the_highest_filled_state_percent": {"S 3p": 98, "the rest": 2}, "shares_of_the_lowest_empty_state_percent": {"Sc 3d": 69, "Ga 4s": 9, "S 3p": 8, "Ga 4p": 2, "the rest": 11}}, "structure": {"cell": {"a": 12.864, "b": 7.454, "c": 6.085}, "sites": [["Mg", "4c", 0.234, 0.25, 0.4941], ["Sc", "4a", 0, 0, 0], ["Ga", "4c", 0.4098, 0.25, 0.9093], ["S", "4c", 0.0731, 0.25, 0.7494], ["S", "4c", 0.4095, 0.25, 0.2781], ["S", "8d", 0.1657, 0.5101, 0.2437]], "relaxed_in": "r²SCAN", "starting_structure": "a calculated one from the Open Quantum Materials Database"}, "ground_state": {"method": "r²SCAN", "program": "our DFT code", "energy_above_hull_meV_per_atom": 0, "magnetic_order": "none"}, "notes_on_the_results": {"notes": ["Part of Sc 3d lies far down, among the s bands, which pull its lower mark down to −9.5 eV, and can pull its centre too, which comes out at −2.67 eV, so neither is given as a value.", "Part of Ga 4p lies far down, among the s bands, which pull its lower mark down to −12.1 eV, and can pull its centre too, which comes out at −6.28 eV, so neither is given as a value."]}, "run_times": {"this_property": ["Our DFT code, r²SCAN single point with density of states (28 atoms, 48 k-points, 360-point k-mesh for the density of states): 59 s on 16 vCPUs (AMD EPYC)."]}}